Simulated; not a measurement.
{"formula": "Sr2YCu2FeO7", "space_group": "Ima2", "property": "surface energy and band edges", "of": {"face": "(4 1 1)", "terminations": ["Sr, with Cu2O4 (out of Cu2O5) at 0.48 Å and Y2O at 1.23 Å beneath it as cut", "O, with O (out of Cu2O5) at 0.25 Å and Sr at 0.88 Å beneath it as cut"]}, "method": {"name": "r²SCAN+U (U = 2.5 eV on Fe) on a slab, with HSE06 for the band edges that are marked so", "program": "dft"}, "notes": ["The cut isn't flat, but goes round some atoms.", "The cut breaks 18.0 Sr–O (2.47 to 3.07 Å), 5.7 Cu–O (1.92 to 2.38 Å), 3.8 Y–O (2.36 to 2.43 Å) and 0.9 Fe–O (1.91 Å) bonds per nm², for the two new faces together.", "The slab's two sides differ, so its energy and stress are their means, and any pair of numbers is in the order of the terminations.", "With a U, the d or f electrons at a face may have several states, and no other was sought.", "The slab is bare and stoichiometric. A learned potential (PET-OMat) chose its cut and starting positions, from which r²SCAN+U relaxed it, with its middle held.", "The remaining notes are on the crystal's structure and ground state.", "r²SCAN binds monovalent Cu in oxides too weakly against divalent Cu and the metal, by about 0.1 eV for each Cu atom in our test against measurement. So it makes Cu₂O unstable against CuO and Cu, though the real one is stable.", "r²SCAN+U can choose the wrong magnetic order, or give one to a crystal that really has none."], "caution": "Some of these results are doubtful; see the notes after them.", "values": {"mean_surface_energy_J_per_m2": null, "ionisation_energy_eV": null, "electron_affinity_eV": null}, "structure": {"cell": {"a": 22.99, "b": 5.452, "c": 5.377}, "sites": [["Sr", "8c", 0.1499, 0.0134, 0], ["Y", "4a", 0, 0, 0.0032], ["Cu", "8c", 0.0713, 0.5004, 0.0035], ["Fe", "4b", 0.25, 0.5669, 0.9555], ["O", "4b", 0.25, 0.6138, 0.6028], ["O", "8c", 0.0615, 0.2471, 0.251], ["O", "8c", 0.0644, 0.748, 0.2558], ["O", "8c", 0.1743, 0.0394, 0.5213]], "relaxed_in": "r²SCAN+U (U = 2.5 eV on Fe)", "starting_structure": "a calculated one from the Materials Project", "slab": {"atoms": 156, "thickness_A": 19.1, "surface_cell": {"a": 7.66, "b": 14.3, "gamma": 74.9}}}, "ground_state": {"method": "r²SCAN+U", "program": "dft", "energy_above_hull_meV_per_atom": 7, "magnetic_order": "antiferromagnetic"}, "notes_on_the_results": {"notes": ["The slab, or the cell that it's set against, may not have kept the crystal's state of spins and orbitals, since the slab has under a quarter of that cell's gap. So its figures are unreliable, and none is given as a value.", "The remaining notes are on the crystal's structure and ground state.", "Learned potentials relaxed some other structures of this formula and put them higher, and DFT didn't calculate them, so one may still be lower.", "The crystal has moments on Cu, which has no U, and in our tests on such compounds the gap in r²SCAN+U was typically a third of HSE06's."], "on_the_method": {"known_error": "None applies, since it gives no value."}}, "run_times": {"this_property": ["The learned potential PET-OMat, first guess at the structure, which DFT may not use (26 atoms): 6 s on 4 vCPUs (AMD EPYC).", "The learned potential PET-OMat, screening and relaxations of candidate slabs, 9 runs: from 10 s (at most 96 atoms) to 5.7 min (at most 200 atoms, 8 faces) on 16 vCPUs, summing to 18 min.", "r²SCAN+U single point, 28 runs (spin-polarised): from 29 s (26 atoms, 88 k-points) to 37 min (104 atoms, 32 k-points, cell with vacuum) on 16 vCPUs, summing to 5.0 h.", "r²SCAN+U single point, 7 runs (spin-polarised, cell with vacuum): from 19 min (130 atoms, 40 k-points) to 31 min (156 atoms, 32 k-points) on 32 vCPUs (Intel Xeon), summing to 2.9 h.", "r²SCAN+U relaxation in a fixed cell, 6 runs (spin-polarised, cell with vacuum): from 2.7 min (104 atoms, 6 k-points, 6 steps) to 22 min (78 atoms, 21 k-points, 5 steps) on 16 vCPUs, summing to 61 min.", "r²SCAN+U relaxation in a fixed cell, 3 runs (spin-polarised, cell with vacuum): from 13 min (130 atoms, 21 k-points, 6 steps) to 21 min (156 atoms, 15 k-points, 5 steps) on 32 vCPUs (Intel Xeon), summing to 54 min.", "HSE06 single point with band energies (26 atoms, 25 k-points, bands at 6 k-points, spin-polarised): 1.9 min on 16 vCPUs (AMD EPYC).", "r²SCAN+U single point with band energies (26 atoms, 25 k-points, bands at 1 k-point, spin-polarised): 94 s on 4 vCPUs (Intel Xeon).", "r²SCAN+U single point with band energies (156 atoms, 32 k-points, bands at 17 k-points, spin-polarised, cell with vacuum): 54 min on 32 vCPUs (Intel Xeon).", "r²SCAN+U single point with band energies (26 atoms, 64 k-points, bands at 1 k-point, spin-polarised): 41 s on 16 vCPUs (Intel Xeon).", "HSE06 single point (78 atoms, 8 k-points, spin-polarised, cell with vacuum): 45 min on 16 vCPUs (Intel Xeon).", "HSE06 single point, 2 runs (spin-polarised, cell with vacuum): 14 min (78 atoms, 8 k-points) and 32 min (104 atoms, 6 k-points) on 32 vCPUs (Intel Xeon).", "Together these used 290 vCPU-hours.", "These runs were for 7 cuts of its faces together."]}}